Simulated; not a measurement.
{"formula": "NaSb(PO4)2", "space_group": "C2/m", "property": "Bader charges", "method": {"name": "r²SCAN, with Bader's analysis of the density", "program": "our DFT code", "known_error": "In our tests on over 100 crystals, our DFT code's and VASP's mean charges of an element differed by 0.01 e in the median, and by about 0.3 e at most, in perchlorates, where our DFT code's match a calculation with all the electrons."}, "notes": ["Sites are numbered by element in the order of the structure's list, and are given only where an element's atoms differ by 0.05 e or more.", "A Bader charge is not an oxidation state: in a salt it's usually smaller, and in an alloy it also counts how the atoms share the space.", "Our own script averages the atoms' charges, and gives any maximum of the density on a bond between two like atoms of a non-metal or metalloid to those atoms.", "The values leave out spin–orbit coupling.", "The remaining notes are on the crystal's structure and ground state.", "The gap in r²SCAN is typically 20 to 30% too narrow, by our tests."], "structure": {"cell": {"a": 8.009, "b": 5.22, "c": 7.369, "beta": 89.99}, "sites": [["Na", "2a", 0, 0, 0], ["Sb", "2c", 0, 0, 0.5], ["P", "4i", 0.3543, 0, 0.2824], ["O", "4i", 0.2395, 0, 0.4534], ["O", "4i", 0.2733, 0, 0.1038], ["O", "8j", 0.0297, 0.259, 0.693]], "relaxed_in": "r²SCAN", "starting_structure": "a calculated one, made by putting other elements into a structure from the Materials Project or the Crystallography Open Database and relaxing it with the learned potential PET-OMat"}, "values": {"mean_charges_e": {"Na": 0.92, "Sb": 3.24, "P": 3.87, "O": -1.49}, "charges_of_unlike_sites_e": {"O1": -1.47, "O2": -1.54, "O3": -1.47}, "mean_basin_volumes_Å3": {"Na": 9.5, "Sb": 8.5, "P": 2.9, "O": 16.0}}, "ground_state": {"method": "r²SCAN", "program": "our DFT code", "energy_above_hull_meV_per_atom": 9, "magnetic_order": "none"}, "run_times": {"this_property": ["Our DFT code, r²SCAN single point with Bader charges (12 atoms, 256 k-points): 19 s on 4 vCPUs (Intel Xeon)."]}}